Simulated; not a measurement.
{"formula": "ScNi2Al", "space_group": "Fm-3m", "property": "surface energy and work function", "of": {"face": "(1 1 1)", "terminations": ["Sc, with Ni at 0.87 Å beneath it as cut", "Ni, with Al at 0.87 Å beneath it as cut"]}, "method": {"name": "r²SCAN on a slab", "program": "dft", "known_error": "In our r²SCAN tests, work functions were 0.2 eV too low on average and up to 0.7 (37 faces of 16 crystals), and five elements' mean surface energies within 21% of measurement; compounds' are untested."}, "notes": ["The slab has no spin, so any moment that Ni would take up at the face is left out.", "The surface stress is rough: in our test on one face of a metal, it went from 0.8 to 1.9 N/m with the mesh and the thickness.", "The cut breaks 25.6 Sc–Ni (2.60 Å), 19.2 Ni–Ni (3.00 Å), 19.2 Sc–Al (3.00 Å) and 12.8 Ni–Al (2.60 Å) bonds per nm², for the two new faces together.", "The slab's two sides differ, so its energy and stress are their means, and any pair of numbers is in the order of the terminations.", "The slab is bare and stoichiometric. A learned potential (PET-OMat) chose its cut and starting positions, from which r²SCAN relaxed it, with its middle held. A reconstruction may have been missed, and no other thickness was tried."], "values": {"mean_surface_energy_J_per_m2": 1.86, "work_function_eV": [2.65, 4.36], "mean_tensile_surface_stress_averaged_over_directions_N_per_m": 3.2, "outer_atoms_move_out_from_slab_middle_A": [{"Sc": 0.02}, {"Ni": -0.31}]}, "structure": {"cell": {"a": 6.007}, "sites": [["Sc", "4a", 0, 0, 0], ["Ni", "8c", 0.25, 0.25, 0.25], ["Al", "4b", 0.5, 0.5, 0.5]], "relaxed_in": "r²SCAN", "starting_structure": "a calculated one from the Materials Project", "slab": {"atoms": 20, "thickness_A": 17.3, "surface_cell": {"a": 4.25, "b": 4.25, "gamma": 120.0}}}, "ground_state": {"method": "r²SCAN", "program": "dft", "energy_above_hull_meV_per_atom": 0, "magnetic_order": "none"}, "run_times": {"this_property": ["The learned potential PET-OMat, first guess at the structure, which DFT may not use (4 atoms): 8 s on 4 vCPUs (AMD EPYC).", "The learned potential PET-OMat, screening and relaxations of candidate slabs, 3 runs (at most 112 atoms): from 23 s (1 face) to 89 s (8 faces) on 16 vCPUs, summing to 2.5 min.", "r²SCAN relaxation in a fixed cell, 4 runs (cell with vacuum): from 16 s (20 atoms, 81 k-points, 5 steps) to 39 s (40 atoms, 36 k-points, 4 steps) on 16 vCPUs (AMD EPYC), summing to 1.8 min.", "r²SCAN single point, 4 runs (cell with vacuum): from 20 s (20 atoms, 169 k-points) to 49 s (28 atoms, 117 k-points) on 16 vCPUs (AMD EPYC), summing to 2.3 min.", "r²SCAN single point, 4 runs: from 25 s (4 atoms, 3,211 k-points) to 48 s (4 atoms, 3,627 k-points) on 4 vCPUs (AMD EPYC), summing to 2.3 min.", "Together these used 1.9 vCPU-hours.", "These runs were for 4 cuts of its faces together."]}}